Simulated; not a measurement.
{"material": "Ta on CdZnTe₂(001)", "family": "semiconductors under one contact", "design": {"semiconductor": "CdZnTe2", "face": "(001)", "contact": "Ta"}, "name": "Ta on CdZnTe₂(001)", "semiconductor": "CdZnTe2", "semiconductor_face": "(001)", "contact": "Ta", "contact_structure": "bcc", "contact_space_group": "Im-3m", "spin": "none, so any magnetic order is left out", "terminating_element": null, "segregated_element": null, "method": "Periodic cells of alternating semiconductor and contact, each with two interfaces and its own orientation of the contact, which takes the strain. The learned potential PET-MAD chose each cell's endings and arrangement. Our DFT code then relaxed all but the semiconductor's middle in r²SCAN (PAW, 480 eV). A barrier joins r²SCAN's Fermi level to the bulk's HSE06 band edges through the electrostatic potential in that middle, with spin–orbit coupling in the valence edge. It and the interface energy are means of the cell's two interfaces. The interface energy is against the bulk semiconductor and the strained contact, whose strain energy is the learned potential's, at the chemical potentials given, which are in the middle of any range that is left free, and against the pure element for any added atoms. That with no reservoir has each cell at the potentials that favour it least, of those that the two crystals allow with the difference between the two mixed elements held as given. A relaxation has settled once its forces are under 0.12 eV/Å and the next step promises under 0.03 eV, or once they are under 0.35 eV/Å and two steps have gained under 0.03 eV.", "check_against_measurements": {"summary": "The calculated electron barriers were compared with 84 published values, for cleanly laid metals and a few silicides on 16 semiconductors, and their difference between two semiconductors under one contact was 0.42 eV off (root mean square), or 0.38 eV without two partly finished cases. Diamond, SiC, GaN and ZnO were then set aside, as their barriers had been 0.6 to 1.2 eV off in separate checks of changing the contact, and on the other eleven it was 0.30 eV off, against 0.58 eV for predicting none, with barriers that were 0.16 eV too low on average, and nearly 0.4 eV on ZnS, ZnTe and CdTe. The difference between two contacts on one III–V crystal was worse than predicting none, and so was that between two nitrides or other such compounds on Si or Ge. On Ge, counting a later comparison, six of the seven contacts that were calculated under 0.35 eV measure 0.49 to 0.60. The ordered alloys, InAs, GaSb, AlSb, AlP, BP, BAs, BeTe, CdSe, the polar faces of CdS, compound contacts on any of these but Si and Ge, hole barriers, interface energies and the effect of changing the face are unchecked.", "properties": {"electron barrier": {"bar": "missed, with an error in a change of 0.42 eV, against a bar of 0.40 and 1.50 for predicting no change, once two partly finished cases are counted", "least_change_taken_as_resolved": "0.45 eV"}}, "failed": {"a barrier's change between two contacts on one III–V crystal": "an error in a change of 0.22 eV, against a bar of 0.40 and 0.17 for predicting no change", "a barrier's change between two nitrides or other such compounds on Si or Ge": "an error in a change of 0.36 eV, against a bar of 0.40 and 0.26 for predicting no change"}}, "notes": ["every interface is clean and at 0 K; the search lets the outer 3 to 4 Å of each crystal mix, which for a reactive metal can take up most or all of the contact, as that may be only 11 Å thick", "the search is short and can miss the lowest arrangement, and the barriers have no image lowering or band bending", "the k-mesh is shifted to leave out the zone's centre, so states at a band's very edge aren't sampled; a negative barrier means that the Fermi level lies in the band, and its size is rough", "VASP supplied the band edges' small steps from the k-mesh to the true extrema, and the spin–orbit shift", "the two mixed elements' chemical potentials differ as the energies of formation of CdTe and ZnTe do, or as nearly as the contact allows", "CdZnTe₂ is an ordered crystal, which stands for the alloy with equal parts", "a parent compound's calculated gap is 0.2 to 0.4 eV too narrow, so this crystal's is probably narrower than the real alloy's"], "caution": "Some of these results are doubtful; see the notes after them.", "electron_barrier_eV": 0.88, "hole_barrier_eV": 0.59, "hse06_band_gap_eV": 1.48, "interface_energy_J_per_m2": 0.88, "interface_energy_with_no_reservoir_J_per_m2": 1.22, "values_are": "means over the cells", "cells_without_a_result": 0, "barrier_standard_error_eV": 0.14, "barrier_standard_error_is": "from the difference between a cell's two interfaces", "chemical_potentials_against_the_elements_eV": {"Cd": -0.56, "Zn": -0.56, "Te": -0.56, "Ta": 0.0}, "cells": [{"contact_face": "(110)", "contact_strains_percent": [1.4, -4.4], "area_angstrom2": 59.9, "formula": "Cd12Ta48Te29Zn12", "electron_barrier_eV": 1.0, "hole_barrier_eV": 0.48, "interface_energy_J_per_m2": 0.81, "depth_of_the_deepest_atom_whose_bonding_differs_from_the_bulks_angstrom": 3.5, "k_mesh": [4, 4, 1], "largest_force_eV_per_angstrom": 0.074, "relaxation_settled": true, "thickest_mixed_layer_angstrom": 0.0, "contact_atoms": 48, "contact_atoms_over_3.6_angstrom_from_the_semiconductors": 32, "structure_from_the_learned_potential": {"lattice_angstrom": [[4.468, 4.468, 0.0], [-8.936, 4.468, 0.0], [-0.114, 0.623, 41.653]], "species": ["Ta", "Ta", "Ta", "Ta", "Ta", "Ta", "Ta", "Ta", "Ta", "Ta", "Ta", "Ta", "Ta", "Ta", "Ta", "Ta", "Te", "Te", "Te", "Te", "Cd", "Cd", "Cd", "Te", "Te", "Te", "Zn", "Zn", "Zn", "Te", "Te", "Te", "Cd", "Cd", "Cd", "Te", "Te", "Te", "Zn", "Zn", "Zn", "Te", "Te", "Te", "Cd", "Cd", "Cd", "Te", "Te", "Te", "Zn", "Zn", "Zn", "Te", "Te", "Te", "Cd", "Cd", "Cd", "Te", "Te", "Te", "Zn", "Zn", "Te", "Zn", "Te", "Te", "Te", "Ta", "Ta", "Ta", "Ta", "Ta", "Ta", "Ta", "Ta", "Ta", "Ta", "Ta", "Ta", "Ta", "Ta", "Ta", "Ta", "Ta", "Ta", "Ta", "Ta", "Ta", "Ta", "Ta", "Ta", "Ta", "Ta", "Ta", "Ta", "Ta", "Ta", "Ta", "Ta"], "cartesian_positions_angstrom": [[-3.69, 3.301, -17.21], [-1.45, 5.542, -17.208], [4.132, 4.428, -17.101], [1.893, 2.187, -17.101], [-4.253, 6.107, -17.093], [-0.885, 2.742, -17.094], [-6.492, 3.876, -17.076], [1.355, 4.968, -17.081], [-2.573, 4.428, -14.955], [-0.334, 6.656, -14.948], [3.034, 3.28, -14.809], [0.752, 1.09, -14.788], [-5.346, 4.966, -14.66], [-3.13, 7.196, -14.659], [-2.012, 1.654, -14.655], [0.21, 3.86, -14.645], [-3.685, 3.314, -12.702], [-1.422, 5.498, -12.693], [1.986, 4.36, -12.412], [-7.115, 4.479, -12.395], [-4.926, 6.65, -12.186], [-0.353, 2.177, -12.111], [-2.1, 6.824, -9.979], [-4.716, 6.659, -9.342], [0.157, 2.264, -9.374], [-4.024, 2.207, -9.218], [-4.464, 4.378, -7.796], [-0.053, 0.103, -7.912], [-0.003, 4.434, -7.867], [-6.702, 4.468, -6.376], [2.234, 4.468, -6.376], [-2.234, 4.468, -6.376], [-2.234, 6.702, -4.653], [-6.702, 6.702, -4.653], [-2.234, 2.234, -4.653], [-4.468, 2.234, -2.929], [-4.468, 6.702, -2.929], [0.0, 2.234, -2.929], [-4.468, 4.468, -1.464], [0.0, 0.0, -1.464], [0.0, 4.468, -1.464], [-6.702, 4.468, 0.0], [2.234, 4.468, 0.0], [-2.234, 4.468, 0.0], [-2.234, 6.702, 1.724], [-6.702, 6.702, 1.724], [-2.234, 2.234, 1.724], [-4.468, 2.234, 3.447], [-4.468, 6.702, 3.447], [0.0, 2.234, 3.447], [-4.468, 4.468, 4.912], [0.0, 0.0, 4.912], [0.0, 4.468, 4.912], [-6.702, 4.468, 6.376], [2.234, 4.468, 6.376], [-2.234, 4.468, 6.376], [-2.117, 6.737, 8.122], [-6.695, 6.711, 8.043], [-2.331, 2.282, 8.19], [-4.447, 6.276, 9.59], [-0.007, 6.333, 9.916], [0.048, 2.141, 9.911], [-4.629, 8.613, 10.453], [-4.303, 2.286, 12.517], [2.248, 4.552, 12.583], [0.081, 2.485, 12.6], [-2.045, 4.376, 12.626], [-3.218, 7.836, 12.881], [-5.483, 5.589, 12.9], [-1.563, 6.183, 14.832], [-0.438, 0.584, 14.843], [-3.826, 3.933, 14.854], [1.791, 2.8, 14.856], [1.211, 5.638, 14.967], [-0.988, 3.354, 15.017], [-4.36, 6.724, 15.134], [-6.604, 4.496, 15.15], [-2.667, 5.037, 17.277], [2.889, 3.948, 17.284], [-4.915, 2.809, 17.286], [0.653, 1.709, 17.298], [0.115, 4.498, 17.309], [-2.134, 2.254, 17.311], [-3.253, 7.84, 17.4], [-5.477, 5.615, 17.405], [-1.007, 3.372, 19.703], [1.781, 2.822, 19.732], [1.224, 5.608, 19.703], [-3.798, 3.932, 19.711], [-4.363, 6.728, 19.751], [-0.458, 0.585, 19.733], [-1.567, 6.162, 19.711], [-6.6, 4.496, 19.75], [0.115, 4.489, 22.123], [2.9, 3.932, 22.155], [-2.124, 2.25, 22.123], [-2.682, 5.046, 22.099], [-3.243, 7.847, 22.138], [0.662, 1.702, 22.154], [-4.916, 2.811, 22.098], [-5.482, 5.607, 22.138]]}, "structure_relaxed_in_r2scan": {"lattice_angstrom": [[4.468, 4.468, 0.0], [-8.936, 4.468, 0.0], [-0.126, 0.627, 41.633]], "species": ["Ta", "Ta", "Ta", "Ta", "Ta", "Ta", "Ta", "Ta", "Ta", "Ta", "Ta", "Ta", "Ta", "Ta", "Ta", "Ta", "Te", "Te", "Te", "Te", "Cd", "Cd", "Cd", "Te", "Te", "Te", "Zn", "Zn", "Zn", "Te", "Te", "Te", "Cd", "Cd", "Cd", "Te", "Te", "Te", "Zn", "Zn", "Zn", "Te", "Te", "Te", "Cd", "Cd", "Cd", "Te", "Te", "Te", "Zn", "Zn", "Zn", "Te", "Te", "Te", "Cd", "Cd", "Cd", "Te", "Te", "Te", "Zn", "Zn", "Te", "Zn", "Te", "Te", "Te", "Ta", "Ta", "Ta", "Ta", "Ta", "Ta", "Ta", "Ta", "Ta", "Ta", "Ta", "Ta", "Ta", "Ta", "Ta", "Ta", "Ta", "Ta", "Ta", "Ta", "Ta", "Ta", "Ta", "Ta", "Ta", "Ta", "Ta", "Ta", "Ta", "Ta", "Ta", "Ta"], "cartesian_positions_angstrom": [[-3.687, 3.302, -17.253], [-1.443, 5.536, -17.25], [4.129, 4.425, -17.131], [1.896, 2.187, -17.127], [-4.244, 6.112, -17.114], [-0.893, 2.732, -17.109], [-6.486, 3.872, -17.125], [1.346, 4.969, -17.119], [-2.571, 4.428, -14.981], [-0.338, 6.654, -14.983], [3.025, 3.284, -14.772], [0.76, 1.086, -14.752], [-5.35, 4.976, -14.688], [-3.138, 7.197, -14.664], [-2.0, 1.646, -14.674], [0.212, 3.847, -14.677], [-3.701, 3.327, -12.761], [-1.428, 5.505, -12.752], [1.989, 4.362, -12.409], [-7.123, 4.483, -12.392], [-4.865, 6.621, -12.191], [-0.396, 2.224, -12.128], [-2.101, 6.77, -9.896], [-4.724, 6.643, -9.338], [0.183, 2.273, -9.383], [-4.006, 2.204, -9.22], [-4.465, 4.354, -7.78], [-0.054, 0.116, -7.908], [-0.006, 4.439, -7.862], [-6.702, 4.468, -6.376], [2.234, 4.468, -6.376], [-2.234, 4.468, -6.376], [-2.234, 6.702, -4.653], [-6.702, 6.702, -4.653], [-2.234, 2.234, -4.653], [-4.468, 2.234, -2.929], [-4.468, 6.702, -2.929], [0.0, 2.234, -2.929], [-4.468, 4.468, -1.464], [0.0, 0.0, -1.464], [0.0, 4.468, -1.464], [-6.702, 4.468, 0.0], [2.234, 4.468, 0.0], [-2.234, 4.468, 0.0], [-2.234, 6.702, 1.724], [-6.702, 6.702, 1.724], [-2.234, 2.234, 1.724], [-4.468, 2.234, 3.447], [-4.468, 6.702, 3.447], [0.0, 2.234, 3.447], [-4.468, 4.468, 4.912], [0.0, 0.0, 4.912], [0.0, 4.468, 4.912], [-6.702, 4.468, 6.376], [2.234, 4.468, 6.376], [-2.234, 4.468, 6.376], [-2.125, 6.74, 8.11], [-6.669, 6.711, 8.034], [-2.33, 2.278, 8.187], [-4.438, 6.244, 9.601], [-0.012, 6.373, 9.922], [0.068, 2.148, 9.918], [-4.548, 8.607, 10.376], [-4.338, 2.294, 12.526], [2.243, 4.583, 12.581], [0.061, 2.409, 12.595], [-2.068, 4.37, 12.614], [-3.229, 7.84, 12.943], [-5.504, 5.606, 12.965], [-1.561, 6.171, 14.843], [-0.441, 0.594, 14.859], [-3.834, 3.93, 14.879], [1.775, 2.812, 14.859], [1.2, 5.637, 14.937], [-1.001, 3.365, 14.985], [-4.364, 6.728, 15.178], [-6.612, 4.492, 15.184], [-2.682, 5.04, 17.318], [2.889, 3.944, 17.317], [-4.928, 2.806, 17.307], [0.658, 1.715, 17.309], [0.109, 4.494, 17.334], [-2.135, 2.257, 17.335], [-3.26, 7.844, 17.449], [-5.482, 5.615, 17.45], [-1.012, 3.371, 19.69], [1.769, 2.825, 19.731], [1.212, 5.616, 19.681], [-3.806, 3.926, 19.72], [-4.371, 6.726, 19.741], [-0.464, 0.594, 19.729], [-1.57, 6.16, 19.721], [-6.602, 4.495, 19.737], [0.105, 4.484, 22.104], [2.897, 3.927, 22.151], [-2.133, 2.248, 22.101], [-2.692, 5.048, 22.093], [-3.256, 7.852, 22.107], [0.651, 1.704, 22.15], [-4.925, 2.816, 22.092], [-5.488, 5.617, 22.109]]}}, {"contact_face": "(100)", "contact_strains_percent": [0.8, 0.8], "area_angstrom2": 99.8, "formula": "Cd19Ta72Te46Zn20", "electron_barrier_eV": 0.89, "hole_barrier_eV": 0.59, "interface_energy_J_per_m2": 0.77, "rough_electron_barriers_at_the_semiconductors_upper_and_lower_faces_from_the_field_in_its_middle_eV": [1.03, 0.75], "depth_of_the_deepest_atom_whose_bonding_differs_from_the_bulks_angstrom": 3.4, "k_mesh": [4, 4, 1], "largest_force_eV_per_angstrom": 0.086, "relaxation_settled": true, "thickest_mixed_layer_angstrom": 0.0, "contact_atoms": 72, "contact_atoms_over_3.6_angstrom_from_the_semiconductors": 41, "structure_from_the_learned_potential": {"lattice_angstrom": [[4.468, 8.936, 0.0], [-8.936, 4.468, 0.0], [-2.624, 1.732, 40.169]], "species": ["Ta", "Ta", "Ta", "Ta", "Ta", "Ta", "Ta", "Ta", "Ta", "Ta", "Ta", "Ta", "Ta", "Ta", "Ta", "Ta", "Ta", "Ta", "Ta", "Ta", "Ta", "Ta", "Ta", "Ta", "Ta", "Ta", "Ta", "Te", "Te", "Te", "Te", "Te", "Cd", "Cd", "Cd", "Cd", "Te", "Te", "Te", "Te", "Te", "Zn", "Zn", "Zn", "Zn", "Zn", "Te", "Te", "Te", "Te", "Te", "Cd", "Cd", "Cd", "Cd", "Cd", "Te", "Te", "Te", "Te", "Te", "Zn", "Zn", "Zn", "Zn", "Zn", "Te", "Te", "Te", "Te", "Te", "Cd", "Cd", "Cd", "Cd", "Cd", "Te", "Te", "Te", "Te", "Te", "Zn", "Zn", "Zn", "Zn", "Zn", "Te", "Te", "Te", "Te", "Te", "Cd", "Cd", "Cd", "Cd", "Cd", "Te", "Te", "Te", "Te", "Te", "Zn", "Zn", "Zn", "Te", "Te", "Te", "Te", "Zn", "Te", "Te", "Zn", "Ta", "Ta", "Ta", "Ta", "Ta", "Ta", "Ta", "Ta", "Ta", "Ta", "Ta", "Ta", "Ta", "Ta", "Ta", "Ta", "Ta", "Ta", "Ta", "Ta", "Ta", "Ta", "Ta", "Ta", "Ta", "Ta", "Ta", "Ta", "Ta", "Ta", "Ta", "Ta", "Ta", "Ta", "Ta", "Ta", "Ta", "Ta", "Ta", "Ta", "Ta", "Ta", "Ta", "Ta", "Ta"], "cartesian_positions_angstrom": [[-1.644, 7.27, -17.483], [-0.123, 10.281, -17.442], [-4.609, 8.767, -17.451], [1.377, 5.781, -17.446], [-3.114, 11.763, -17.405], [2.85, 8.772, -17.427], [-3.122, 4.294, -17.451], [-0.124, 2.796, -17.398], [-6.107, 5.786, -17.415], [-2.326, 9.536, -15.856], [0.577, 8.014, -15.856], [-0.836, 5.046, -15.849], [-5.365, 3.531, -15.794], [-6.863, 8.053, -15.794], [-3.862, 6.537, -15.791], [-5.343, 11.034, -15.76], [-8.37, 5.029, -15.749], [-2.338, 2.061, -15.76], [-3.07, 4.312, -14.385], [-4.549, 8.815, -14.389], [-1.62, 7.262, -14.404], [-6.117, 5.802, -14.299], [-0.136, 2.845, -14.201], [-3.109, 11.696, -14.218], [-0.017, 10.198, -14.233], [1.4, 5.943, -14.193], [2.544, 8.674, -14.061], [-5.169, 3.649, -12.692], [-8.515, 4.957, -12.687], [-1.001, 5.147, -12.695], [-6.609, 8.15, -12.672], [-2.366, 9.308, -12.658], [1.604, 10.2, -11.632], [1.953, 7.139, -11.424], [-2.243, 11.068, -10.239], [-6.726, 6.874, -9.906], [-0.384, 2.252, -9.319], [-4.118, 6.7, -9.42], [-0.094, 6.724, -9.419], [-4.772, 11.19, -9.324], [-4.216, 2.174, -9.186], [-4.426, 4.59, -7.822], [-4.465, 8.871, -7.848], [-0.033, 0.032, -7.831], [-0.015, 4.57, -7.889], [0.015, 8.774, -7.82], [-6.702, 4.468, -6.376], [2.234, 4.468, -6.376], [2.234, 8.936, -6.376], [-2.234, 4.468, -6.376], [-2.234, 8.936, -6.376], [-2.234, 11.169, -4.653], [-6.702, 6.702, -4.653], [2.234, 6.702, -4.653], [-2.234, 2.234, -4.653], [-2.234, 6.702, -4.653], [0.0, 11.169, -2.929], [-4.468, 6.702, -2.929], [-4.468, 11.169, -2.929], [0.0, 2.234, -2.929], [0.0, 6.702, -2.929], [-4.468, 4.468, -1.464], [-4.468, 8.936, -1.464], [0.0, 0.0, -1.464], [0.0, 4.468, -1.464], [0.0, 8.936, -1.464], [-6.702, 4.468, 0.0], [2.234, 4.468, 0.0], [2.234, 8.936, 0.0], [-2.234, 4.468, 0.0], [-2.234, 8.936, 0.0], [-2.234, 11.169, 1.724], [-6.702, 6.702, 1.724], [2.234, 6.702, 1.724], [-2.234, 2.234, 1.724], [-2.234, 6.702, 1.724], [0.0, 11.169, 3.447], [-4.468, 6.702, 3.447], [-4.468, 11.169, 3.447], [0.0, 2.234, 3.447], [0.0, 6.702, 3.447], [-4.468, 4.468, 4.912], [-4.468, 8.936, 4.912], [0.0, 0.0, 4.912], [0.0, 4.468, 4.912], [0.0, 8.936, 4.912], [-6.702, 4.468, 6.376], [2.234, 4.468, 6.376], [2.234, 8.936, 6.376], [-2.234, 4.468, 6.376], [-2.234, 8.936, 6.376], [-2.182, 11.192, 8.148], [-6.78, 6.719, 8.127], [2.144, 6.692, 8.093], [-2.153, 2.254, 8.175], [-2.189, 6.7, 8.036], [-4.431, 6.467, 9.738], [0.064, 10.705, 9.796], [-0.073, 6.703, 9.83], [-4.51, 11.37, 9.774], [0.034, 2.204, 10.039], [-4.422, 8.918, 10.127], [-0.559, 4.521, 11.109], [-4.038, 2.482, 12.21], [3.122, 9.191, 12.937], [-1.216, 7.665, 13.019], [1.697, 5.983, 12.991], [-2.612, 11.926, 12.994], [-2.564, 4.365, 13.082], [-5.701, 5.988, 13.039], [-4.251, 9.001, 13.065], [-0.071, 3.017, 13.217], [-0.562, 5.321, 14.515], [-4.99, 11.288, 14.561], [-3.46, 6.749, 14.573], [-6.525, 8.218, 14.552], [0.976, 8.289, 14.618], [-7.965, 5.244, 14.561], [-4.876, 3.756, 14.592], [-1.995, 9.765, 14.649], [-2.257, 2.249, 14.69], [0.169, 3.033, 16.072], [1.691, 6.022, 16.109], [-5.729, 6.014, 16.139], [-4.262, 8.998, 16.138], [-2.749, 12.003, 16.148], [-1.262, 7.506, 16.167], [3.195, 9.011, 16.152], [-2.746, 4.561, 16.176], [0.178, 10.465, 16.231], [-6.501, 8.258, 17.733], [-5.003, 11.237, 17.753], [-7.978, 5.29, 17.752], [-0.517, 5.268, 17.773], [-3.51, 6.778, 17.773], [-2.042, 9.749, 17.789], [-2.01, 2.302, 17.792], [0.973, 8.226, 17.792], [-5.001, 3.813, 17.803], [3.199, 9.005, 19.449], [-2.769, 11.996, 19.442], [0.222, 10.496, 19.458], [1.706, 6.022, 19.438], [-4.261, 9.008, 19.43], [-1.269, 7.508, 19.446], [0.217, 3.046, 19.439], [-5.749, 6.031, 19.437], [-2.758, 4.538, 19.454], [0.968, 8.268, 21.066], [-4.996, 11.253, 21.053], [-2.009, 9.758, 21.056], [-0.528, 5.276, 21.072], [-6.496, 8.26, 21.033], [-3.501, 6.767, 21.057], [-2.013, 2.306, 21.087], [-7.982, 5.291, 21.067], [-4.989, 3.796, 21.068]]}, "structure_relaxed_in_r2scan": {"lattice_angstrom": [[4.468, 8.936, 0.0], [-8.936, 4.468, 0.0], [-2.622, 1.728, 40.162]], "species": ["Ta", "Ta", "Ta", "Ta", "Ta", "Ta", "Ta", "Ta", "Ta", "Ta", "Ta", "Ta", "Ta", "Ta", "Ta", "Ta", "Ta", "Ta", "Ta", "Ta", "Ta", "Ta", "Ta", "Ta", "Ta", "Ta", "Ta", "Te", "Te", "Te", "Te", "Te", "Cd", "Cd", "Cd", "Cd", "Te", "Te", "Te", "Te", "Te", "Zn", "Zn", "Zn", "Zn", "Zn", "Te", "Te", "Te", "Te", "Te", "Cd", "Cd", "Cd", "Cd", "Cd", "Te", "Te", "Te", "Te", "Te", "Zn", "Zn", "Zn", "Zn", "Zn", "Te", "Te", "Te", "Te", "Te", "Cd", "Cd", "Cd", "Cd", "Cd", "Te", "Te", "Te", "Te", "Te", "Zn", "Zn", "Zn", "Zn", "Zn", "Te", "Te", "Te", "Te", "Te", "Cd", "Cd", "Cd", "Cd", "Cd", "Te", "Te", "Te", "Te", "Te", "Zn", "Zn", "Zn", "Te", "Te", "Te", "Te", "Zn", "Te", "Te", "Zn", "Ta", "Ta", "Ta", "Ta", "Ta", "Ta", "Ta", "Ta", "Ta", "Ta", "Ta", "Ta", "Ta", "Ta", "Ta", "Ta", "Ta", "Ta", "Ta", "Ta", "Ta", "Ta", "Ta", "Ta", "Ta", "Ta", "Ta", "Ta", "Ta", "Ta", "Ta", "Ta", "Ta", "Ta", "Ta", "Ta", "Ta", "Ta", "Ta", "Ta", "Ta", "Ta", "Ta", "Ta", "Ta"], "cartesian_positions_angstrom": [[-1.627, 7.281, -17.489], [-0.139, 10.275, -17.453], [-4.607, 8.782, -17.476], [1.359, 5.777, -17.463], [-3.113, 11.762, -17.436], [2.85, 8.78, -17.466], [-3.11, 4.284, -17.483], [-0.127, 2.799, -17.429], [-6.115, 5.783, -17.463], [-2.336, 9.527, -15.871], [0.595, 8.022, -15.875], [-0.851, 5.051, -15.863], [-5.348, 3.543, -15.825], [-6.847, 8.045, -15.831], [-3.856, 6.536, -15.851], [-5.351, 11.035, -15.811], [-8.37, 5.03, -15.776], [-2.349, 2.046, -15.804], [-3.073, 4.308, -14.425], [-4.557, 8.801, -14.43], [-1.603, 7.286, -14.408], [-6.096, 5.819, -14.359], [-0.146, 2.833, -14.249], [-3.133, 11.701, -14.262], [-0.017, 10.174, -14.242], [1.407, 5.958, -14.217], [2.544, 8.657, -14.065], [-5.173, 3.65, -12.732], [-8.516, 4.956, -12.7], [-0.993, 5.134, -12.719], [-6.621, 8.137, -12.692], [-2.394, 9.344, -12.659], [1.6, 10.212, -11.669], [1.933, 7.154, -11.475], [-2.272, 10.938, -10.113], [-6.728, 6.848, -9.904], [-0.388, 2.258, -9.314], [-4.111, 6.712, -9.424], [-0.102, 6.725, -9.432], [-4.819, 11.184, -9.314], [-4.21, 2.196, -9.21], [-4.438, 4.621, -7.816], [-4.473, 8.864, -7.843], [-0.03, 0.04, -7.836], [-0.013, 4.582, -7.892], [0.025, 8.782, -7.835], [-6.702, 4.468, -6.376], [2.234, 4.468, -6.376], [2.234, 8.936, -6.376], [-2.234, 4.468, -6.376], [-2.234, 8.936, -6.376], [-2.234, 11.169, -4.653], [-6.702, 6.702, -4.653], [2.234, 6.702, -4.653], [-2.234, 2.234, -4.653], [-2.234, 6.702, -4.653], [0.0, 11.169, -2.929], [-4.468, 6.702, -2.929], [-4.468, 11.169, -2.929], [0.0, 2.234, -2.929], [0.0, 6.702, -2.929], [-4.468, 4.468, -1.464], [-4.468, 8.936, -1.464], [0.0, 0.0, -1.464], [0.0, 4.468, -1.464], [0.0, 8.936, -1.464], [-6.702, 4.468, 0.0], [2.234, 4.468, 0.0], [2.234, 8.936, 0.0], [-2.234, 4.468, 0.0], [-2.234, 8.936, 0.0], [-2.234, 11.169, 1.724], [-6.702, 6.702, 1.724], [2.234, 6.702, 1.724], [-2.234, 2.234, 1.724], [-2.234, 6.702, 1.724], [0.0, 11.169, 3.447], [-4.468, 6.702, 3.447], [-4.468, 11.169, 3.447], [0.0, 2.234, 3.447], [0.0, 6.702, 3.447], [-4.468, 4.468, 4.912], [-4.468, 8.936, 4.912], [0.0, 0.0, 4.912], [0.0, 4.468, 4.912], [0.0, 8.936, 4.912], [-6.702, 4.468, 6.376], [2.234, 4.468, 6.376], [2.234, 8.936, 6.376], [-2.234, 4.468, 6.376], [-2.234, 8.936, 6.376], [-2.209, 11.194, 8.142], [-6.785, 6.724, 8.119], [2.129, 6.685, 8.088], [-2.197, 2.253, 8.198], [-2.196, 6.701, 8.032], [-4.441, 6.451, 9.725], [0.019, 10.657, 9.832], [-0.09, 6.664, 9.848], [-4.534, 11.369, 9.777], [0.033, 2.149, 10.015], [-4.436, 8.907, 10.055], [-0.542, 4.458, 11.117], [-4.017, 2.619, 12.166], [3.135, 9.185, 12.961], [-1.233, 7.616, 13.02], [1.721, 5.991, 12.988], [-2.605, 11.931, 12.978], [-2.596, 4.467, 13.133], [-5.7, 6.016, 13.028], [-4.238, 9.022, 13.086], [-0.017, 3.03, 13.19], [-0.518, 5.323, 14.556], [-4.982, 11.298, 14.579], [-3.464, 6.77, 14.601], [-6.52, 8.235, 14.569], [0.964, 8.305, 14.638], [-7.963, 5.262, 14.579], [-4.887, 3.755, 14.606], [-1.942, 9.781, 14.645], [-2.218, 2.281, 14.662], [0.189, 3.043, 16.08], [1.71, 6.02, 16.12], [-5.731, 6.02, 16.135], [-4.247, 9.011, 16.139], [-2.738, 11.994, 16.141], [-1.252, 7.515, 16.17], [3.195, 9.028, 16.138], [-2.738, 4.557, 16.143], [0.205, 10.496, 16.215], [-6.489, 8.258, 17.743], [-4.993, 11.243, 17.767], [-7.973, 5.29, 17.749], [-0.51, 5.271, 17.76], [-3.51, 6.772, 17.77], [-2.033, 9.754, 17.8], [-2.001, 2.31, 17.768], [0.985, 8.238, 17.781], [-4.994, 3.818, 17.791], [3.208, 9.007, 19.439], [-2.775, 11.988, 19.418], [0.224, 10.497, 19.452], [1.716, 6.013, 19.417], [-4.254, 9.009, 19.4], [-1.276, 7.508, 19.422], [0.227, 3.05, 19.412], [-5.745, 6.036, 19.418], [-2.746, 4.54, 19.44], [0.966, 8.264, 21.042], [-5.0, 11.253, 21.017], [-2.006, 9.757, 21.022], [-0.52, 5.273, 21.036], [-6.493, 8.255, 21.0], [-3.504, 6.759, 21.018], [-2.006, 2.307, 21.066], [-7.975, 5.295, 21.03], [-4.993, 3.794, 21.047]]}}, {"contact_face": "(211)", "contact_strains_percent": [4.1, -4.4], "area_angstrom2": 79.8, "formula": "Cd16Ta62Te36Zn16", "electron_barrier_eV": 0.59, "hole_barrier_eV": 0.89, "interface_energy_J_per_m2": 1.03, "rough_electron_barriers_at_the_semiconductors_upper_and_lower_faces_from_the_field_in_its_middle_eV": [0.35, 0.84], "k_mesh": [4, 4, 1], "largest_force_eV_per_angstrom": 0.058, "relaxation_settled": true, "thickest_mixed_layer_angstrom": 0.0, "contact_atoms": 62, "contact_atoms_over_3.6_angstrom_from_the_semiconductors": 38, "structure_from_the_learned_potential": {"lattice_angstrom": [[8.936, 0.0, 0.0], [0.0, 8.936, 0.0], [-0.906, -3.295, 40.678]], "species": ["Ta", "Ta", "Ta", "Ta", "Ta", "Ta", "Ta", "Ta", "Ta", "Ta", "Ta", "Ta", "Ta", "Ta", "Ta", "Ta", "Ta", "Ta", "Ta", "Te", "Te", "Te", "Te", "Cd", "Cd", "Cd", "Cd", "Te", "Te", "Te", "Te", "Zn", "Zn", "Zn", "Zn", "Te", "Te", "Te", "Te", "Cd", "Cd", "Cd", "Cd", "Te", "Te", "Te", "Te", "Zn", "Zn", "Zn", "Zn", "Te", "Te", "Te", "Te", "Cd", "Cd", "Cd", "Cd", "Te", "Te", "Te", "Te", "Zn", "Zn", "Zn", "Zn", "Te", "Te", "Te", "Te", "Cd", "Cd", "Cd", "Cd", "Te", "Te", "Te", "Te", "Zn", "Zn", "Zn", "Zn", "Te", "Te", "Te", "Te", "Ta", "Ta", "Ta", "Ta", "Ta", "Ta", "Ta", "Ta", "Ta", "Ta", "Ta", "Ta", "Ta", "Ta", "Ta", "Ta", "Ta", "Ta", "Ta", "Ta", "Ta", "Ta", "Ta", "Ta", "Ta", "Ta", "Ta", "Ta", "Ta", "Ta", "Ta", "Ta", "Ta", "Ta", "Ta", "Ta", "Ta", "Ta", "Ta", "Ta", "Ta", "Ta", "Ta"], "cartesian_positions_angstrom": [[8.626, 2.233, -16.817], [8.626, 6.696, -16.818], [2.698, 6.637, -16.831], [2.699, 2.289, -16.83], [5.668, 2.217, -16.755], [5.667, 6.711, -16.754], [1.699, 8.931, -15.682], [7.618, 4.465, -15.53], [7.619, 8.933, -15.494], [4.666, 4.465, -15.5], [4.626, 8.933, -15.469], [1.694, 4.463, -15.466], [0.694, 2.179, -14.204], [0.696, 6.751, -14.198], [3.536, 2.266, -14.142], [3.532, 6.666, -14.143], [6.591, 6.668, -14.005], [6.592, 2.27, -14.004], [2.18, 8.936, -13.132], [8.554, 4.462, -12.864], [8.291, 0.001, -12.685], [4.815, 4.47, -12.662], [4.906, 8.928, -12.634], [2.239, 6.609, -11.268], [2.233, 2.322, -11.265], [6.693, 2.324, -10.98], [6.696, 6.607, -10.981], [0.06, 6.669, -9.321], [0.059, 2.266, -9.32], [4.405, 6.682, -9.288], [4.401, 2.253, -9.288], [0.016, -0.002, -7.86], [0.006, 4.468, -7.82], [4.455, -0.001, -7.844], [4.465, 4.467, -7.82], [6.702, 8.936, -6.376], [6.702, 4.468, -6.376], [2.234, 0.0, -6.376], [2.234, 4.468, -6.376], [6.702, 6.702, -4.653], [6.702, 2.234, -4.653], [2.234, 6.702, -4.653], [2.234, 2.234, -4.653], [8.936, 6.702, -2.929], [0.0, 2.234, -2.929], [4.468, 6.702, -2.929], [4.468, 2.234, -2.929], [0.0, 0.0, -1.464], [0.0, 4.468, -1.464], [4.468, 0.0, -1.464], [4.468, 4.468, -1.464], [6.702, 8.936, 0.0], [6.702, 4.468, 0.0], [2.234, 0.0, 0.0], [2.234, 4.468, 0.0], [6.702, 6.702, 1.724], [6.702, 2.234, 1.724], [2.234, 6.702, 1.724], [2.234, 2.234, 1.724], [8.936, 6.702, 3.447], [0.0, 2.234, 3.447], [4.468, 6.702, 3.447], [4.468, 2.234, 3.447], [0.0, 0.0, 4.912], [0.0, 4.468, 4.912], [4.468, 0.0, 4.912], [4.468, 4.468, 4.912], [6.702, 8.936, 6.376], [6.702, 4.468, 6.376], [2.234, 0.0, 6.376], [2.234, 4.468, 6.376], [6.586, 6.697, 8.071], [6.521, 2.228, 8.115], [2.388, 6.699, 8.096], [2.392, 2.228, 8.124], [8.917, 1.612, 9.593], [8.935, 6.198, 9.63], [4.51, 7.55, 9.831], [4.463, 2.941, 9.978], [8.829, 3.888, 10.804], [8.885, 8.365, 11.1], [4.417, 0.8, 11.786], [4.432, 6.026, 11.919], [1.955, 7.944, 12.796], [1.667, 3.417, 12.81], [7.203, 3.458, 12.88], [7.013, 7.901, 12.991], [4.395, 3.363, 13.019], [3.013, 5.633, 14.287], [3.05, 1.174, 14.285], [8.9, 1.145, 14.315], [5.861, 1.217, 14.33], [5.858, 5.59, 14.342], [8.884, 5.626, 14.351], [4.84, 7.872, 15.631], [1.866, 7.87, 15.657], [1.924, 3.408, 15.642], [7.846, 7.866, 15.713], [7.848, 3.394, 15.705], [4.84, 3.405, 15.751], [0.876, 1.178, 16.926], [0.872, 5.62, 16.937], [3.854, 5.677, 16.982], [3.862, 1.126, 16.985], [6.848, 5.629, 16.998], [6.848, 1.165, 16.994], [2.856, 7.871, 18.385], [2.863, 3.4, 18.383], [8.832, 7.869, 18.39], [8.829, 3.397, 18.386], [5.839, 7.867, 18.386], [5.845, 3.4, 18.416], [1.831, 5.637, 19.728], [1.826, 1.165, 19.727], [7.785, 5.636, 19.748], [7.787, 1.163, 19.75], [4.808, 5.637, 19.751], [4.814, 1.163, 19.745], [0.826, 3.397, 21.097], [0.822, 7.873, 21.099], [6.777, 3.398, 21.114], [6.775, 7.87, 21.113], [3.806, 3.398, 21.115], [3.807, 7.871, 21.115], [8.728, 1.169, 22.468], [8.716, 5.634, 22.424], [5.732, 1.167, 22.476], [5.737, 5.636, 22.49], [2.782, 1.166, 22.453], [2.788, 5.636, 22.464]]}, "structure_relaxed_in_r2scan": {"lattice_angstrom": [[8.936, 0.0, 0.0], [0.0, 8.936, 0.0], [-0.928, -3.293, 40.625]], "species": ["Ta", "Ta", "Ta", "Ta", "Ta", "Ta", "Ta", "Ta", "Ta", "Ta", "Ta", "Ta", "Ta", "Ta", "Ta", "Ta", "Ta", "Ta", "Ta", "Te", "Te", "Te", "Te", "Cd", "Cd", "Cd", "Cd", "Te", "Te", "Te", "Te", "Zn", "Zn", "Zn", "Zn", "Te", "Te", "Te", "Te", "Cd", "Cd", "Cd", "Cd", "Te", "Te", "Te", "Te", "Zn", "Zn", "Zn", "Zn", "Te", "Te", "Te", "Te", "Cd", "Cd", "Cd", "Cd", "Te", "Te", "Te", "Te", "Zn", "Zn", "Zn", "Zn", "Te", "Te", "Te", "Te", "Cd", "Cd", "Cd", "Cd", "Te", "Te", "Te", "Te", "Zn", "Zn", "Zn", "Zn", "Te", "Te", "Te", "Te", "Ta", "Ta", "Ta", "Ta", "Ta", "Ta", "Ta", "Ta", "Ta", "Ta", "Ta", "Ta", "Ta", "Ta", "Ta", "Ta", "Ta", "Ta", "Ta", "Ta", "Ta", "Ta", "Ta", "Ta", "Ta", "Ta", "Ta", "Ta", "Ta", "Ta", "Ta", "Ta", "Ta", "Ta", "Ta", "Ta", "Ta", "Ta", "Ta", "Ta", "Ta", "Ta", "Ta"], "cartesian_positions_angstrom": [[8.668, 2.236, -16.864], [8.67, 6.702, -16.868], [2.752, 6.626, -16.834], [2.751, 2.314, -16.832], [5.734, 2.222, -16.746], [5.734, 6.717, -16.753], [1.76, 8.935, -15.692], [7.667, 4.467, -15.583], [7.656, 8.936, -15.504], [4.702, 4.467, -15.491], [4.686, 8.936, -15.46], [1.725, 4.464, -15.455], [0.707, 2.153, -14.223], [0.709, 6.781, -14.23], [3.562, 2.27, -14.145], [3.565, 6.67, -14.145], [6.551, 6.652, -14.01], [6.555, 2.286, -14.005], [2.17, 8.935, -13.117], [8.636, 4.468, -12.916], [8.322, -0.001, -12.661], [4.768, 4.465, -12.633], [4.877, 8.934, -12.612], [2.2, 6.561, -11.343], [2.197, 2.37, -11.338], [6.676, 2.32, -10.994], [6.678, 6.615, -10.994], [0.061, 6.669, -9.328], [0.058, 2.267, -9.326], [4.371, 6.683, -9.3], [4.37, 2.25, -9.299], [0.011, -0.0, -7.866], [0.004, 4.468, -7.828], [4.457, -0.001, -7.855], [4.464, 4.466, -7.836], [6.702, 8.936, -6.376], [6.702, 4.468, -6.376], [2.234, 0.0, -6.376], [2.234, 4.468, -6.376], [6.702, 6.702, -4.653], [6.702, 2.234, -4.653], [2.234, 6.702, -4.653], [2.234, 2.234, -4.653], [8.936, 6.702, -2.929], [0.0, 2.234, -2.929], [4.468, 6.702, -2.929], [4.468, 2.234, -2.929], [0.0, 0.0, -1.464], [0.0, 4.468, -1.464], [4.468, 0.0, -1.464], [4.468, 4.468, -1.464], [6.702, 8.936, 0.0], [6.702, 4.468, 0.0], [2.234, 0.0, 0.0], [2.234, 4.468, 0.0], [6.702, 6.702, 1.724], [6.702, 2.234, 1.724], [2.234, 6.702, 1.724], [2.234, 2.234, 1.724], [8.936, 6.702, 3.447], [0.0, 2.234, 3.447], [4.468, 6.702, 3.447], [4.468, 2.234, 3.447], [0.0, 0.0, 4.912], [0.0, 4.468, 4.912], [4.468, 0.0, 4.912], [4.468, 4.468, 4.912], [6.702, 8.936, 6.376], [6.702, 4.468, 6.376], [2.234, 0.0, 6.376], [2.234, 4.468, 6.376], [6.582, 6.694, 8.095], [6.528, 2.222, 8.131], [2.375, 6.699, 8.118], [2.395, 2.225, 8.14], [8.923, 1.583, 9.594], [8.928, 6.204, 9.655], [4.503, 7.5, 9.84], [4.47, 2.898, 9.986], [8.836, 3.868, 10.813], [8.892, 8.365, 11.182], [4.427, 0.803, 11.857], [4.448, 6.029, 11.964], [2.028, 7.956, 12.778], [1.697, 3.43, 12.799], [7.202, 3.467, 12.878], [6.935, 7.931, 12.984], [4.415, 3.39, 13.028], [2.996, 5.651, 14.288], [3.031, 1.196, 14.294], [8.906, 1.188, 14.351], [5.863, 1.254, 14.336], [5.862, 5.605, 14.33], [8.88, 5.648, 14.388], [4.802, 7.893, 15.606], [1.842, 7.894, 15.658], [1.91, 3.424, 15.668], [7.795, 7.886, 15.714], [7.823, 3.42, 15.731], [4.834, 3.427, 15.776], [0.858, 1.19, 16.946], [0.847, 5.645, 16.959], [3.833, 5.702, 16.97], [3.848, 1.138, 16.988], [6.83, 5.65, 17.018], [6.832, 1.182, 17.012], [2.822, 7.873, 18.386], [2.853, 3.422, 18.372], [8.811, 7.883, 18.371], [8.82, 3.412, 18.377], [5.839, 7.874, 18.386], [5.843, 3.416, 18.424], [1.822, 5.65, 19.734], [1.833, 1.171, 19.689], [7.786, 5.654, 19.73], [7.777, 1.166, 19.717], [4.794, 5.657, 19.734], [4.813, 1.166, 19.713], [0.849, 3.396, 21.041], [0.831, 7.891, 21.051], [6.788, 3.409, 21.08], [6.781, 7.874, 21.083], [3.831, 3.407, 21.069], [3.808, 7.883, 21.083], [8.738, 1.18, 22.404], [8.744, 5.642, 22.361], [5.758, 1.176, 22.415], [5.756, 5.643, 22.448], [2.83, 1.181, 22.386], [2.826, 5.646, 22.423]]}}, {"contact_face": "(100)", "contact_strains_percent": [-4.4, -4.4], "area_angstrom2": 39.9, "formula": "Cd7Ta33Te18Zn7", "electron_barrier_eV": 1.06, "hole_barrier_eV": 0.42, "interface_energy_J_per_m2": 0.93, "rough_electron_barriers_at_the_semiconductors_upper_and_lower_faces_from_the_field_in_its_middle_eV": [0.56, 1.56], "depth_of_the_deepest_atom_whose_bonding_differs_from_the_bulks_angstrom": 3.4, "k_mesh": [4, 4, 1], "largest_force_eV_per_angstrom": 0.118, "relaxation_settled": true, "thickest_mixed_layer_angstrom": 0.0, "contact_atoms": 33, "contact_atoms_over_3.6_angstrom_from_the_semiconductors": 24, "structure_from_the_learned_potential": {"lattice_angstrom": [[4.468, 4.468, 0.0], [-4.468, 4.468, 0.0], [0.037, -2.182, 41.014]], "species": ["Ta", "Ta", "Ta", "Ta", "Ta", "Ta", "Ta", "Ta", "Te", "Te", "Cd", "Te", "Te", "Zn", "Zn", "Te", "Te", "Cd", "Cd", "Te", "Te", "Zn", "Zn", "Te", "Te", "Cd", "Cd", "Te", "Te", "Zn", "Zn", "Te", "Te", "Cd", "Cd", "Te", "Te", "Zn", "Te", "Te", "Ta", "Ta", "Ta", "Ta", "Ta", "Ta", "Ta", "Ta", "Ta", "Ta", "Ta", "Ta", "Ta", "Ta", "Ta", "Ta", "Ta", "Ta", "Ta", "Ta", "Ta", "Ta", "Ta", "Ta", "Ta"], "cartesian_positions_angstrom": [[-2.25, 4.486, -16.158], [2.218, 4.483, -16.128], [-0.014, 2.257, -16.016], [-0.016, 6.725, -16.016], [-2.243, 2.266, -14.373], [-0.037, 4.496, -14.371], [-4.462, 4.497, -14.37], [2.226, 2.224, -14.369], [2.217, 4.492, -12.533], [-2.251, 4.464, -12.478], [2.233, 6.69, -10.034], [-0.34, 6.7, -9.346], [0.337, 2.23, -9.347], [0.002, -0.005, -7.868], [-0.0, 4.463, -7.869], [2.234, 4.468, -6.376], [-2.234, 4.468, -6.376], [2.234, 2.234, -4.653], [2.234, 6.702, -4.653], [0.0, 6.702, -2.929], [0.0, 2.234, -2.929], [0.0, 0.0, -1.464], [0.0, 4.468, -1.464], [2.234, 4.468, 0.0], [-2.234, 4.468, 0.0], [2.234, 2.234, 1.724], [2.234, 6.702, 1.724], [0.0, 6.702, 3.447], [0.0, 2.234, 3.447], [0.0, 0.0, 4.912], [0.0, 4.468, 4.912], [2.234, 4.468, 6.376], [-2.234, 4.468, 6.376], [2.159, 2.226, 8.096], [2.325, 6.696, 8.094], [0.006, 2.473, 9.858], [0.006, 6.556, 9.828], [0.0, 0.056, 10.583], [-2.247, 4.523, 12.514], [2.262, 4.532, 12.515], [0.012, 6.759, 12.795], [2.203, 2.292, 14.435], [-2.179, 2.296, 14.438], [0.012, 0.116, 14.44], [0.008, 4.478, 14.45], [0.013, 6.768, 16.099], [0.013, 2.298, 16.205], [2.245, 4.531, 16.254], [-2.218, 4.532, 16.258], [0.015, 0.052, 17.936], [-2.233, 2.299, 17.937], [2.263, 2.3, 17.937], [0.015, 4.547, 17.936], [2.252, 4.535, 19.688], [0.018, 6.77, 19.697], [0.019, 2.301, 19.692], [-2.216, 4.536, 19.688], [0.021, 4.536, 21.425], [2.254, 2.303, 21.444], [-2.212, 2.303, 21.444], [0.02, 0.07, 21.425], [-2.213, 4.542, 23.198], [0.025, 2.304, 23.199], [0.018, 6.772, 23.199], [2.255, 4.534, 23.2]]}, "structure_relaxed_in_r2scan": {"lattice_angstrom": [[4.468, 4.468, 0.0], [-4.468, 4.468, 0.0], [0.017, -2.201, 41.211]], "species": ["Ta", "Ta", "Ta", "Ta", "Ta", "Ta", "Ta", "Ta", "Te", "Te", "Cd", "Te", "Te", "Zn", "Zn", "Te", "Te", "Cd", "Cd", "Te", "Te", "Zn", "Zn", "Te", "Te", "Cd", "Cd", "Te", "Te", "Zn", "Zn", "Te", "Te", "Cd", "Cd", "Te", "Te", "Zn", "Te", "Te", "Ta", "Ta", "Ta", "Ta", "Ta", "Ta", "Ta", "Ta", "Ta", "Ta", "Ta", "Ta", "Ta", "Ta", "Ta", "Ta", "Ta", "Ta", "Ta", "Ta", "Ta", "Ta", "Ta", "Ta", "Ta"], "cartesian_positions_angstrom": [[-2.237, 4.486, -16.142], [2.224, 4.488, -16.153], [-0.003, 2.255, -16.121], [-0.011, 6.718, -16.121], [-2.241, 2.252, -14.394], [-0.007, 4.485, -14.387], [-4.474, 4.484, -14.4], [2.226, 2.252, -14.379], [2.228, 4.503, -12.482], [-2.241, 4.471, -12.478], [2.233, 6.681, -9.981], [-0.335, 6.704, -9.352], [0.334, 2.237, -9.352], [0.002, 0.002, -7.869], [-0.002, 4.469, -7.869], [2.234, 4.468, -6.376], [-2.234, 4.468, -6.376], [2.234, 2.234, -4.653], [2.234, 6.702, -4.653], [0.0, 6.702, -2.929], [0.0, 2.234, -2.929], [0.0, 0.0, -1.464], [0.0, 4.468, -1.464], [2.234, 4.468, 0.0], [-2.234, 4.468, 0.0], [2.234, 2.234, 1.724], [2.234, 6.702, 1.724], [0.0, 6.702, 3.447], [0.0, 2.234, 3.447], [0.0, 0.0, 4.912], [0.0, 4.468, 4.912], [2.234, 4.468, 6.376], [-2.234, 4.468, 6.376], [2.134, 2.227, 8.085], [2.342, 6.694, 8.084], [0.004, 2.5, 9.87], [0.004, 6.58, 9.83], [0.003, 0.098, 10.596], [-2.24, 4.505, 12.482], [2.252, 4.506, 12.482], [0.007, 6.748, 12.728], [2.163, 2.277, 14.417], [-2.148, 2.277, 14.418], [0.007, 0.125, 14.416], [0.007, 4.437, 14.423], [0.008, 6.75, 16.147], [0.008, 2.281, 16.211], [2.244, 4.515, 16.254], [-2.229, 4.515, 16.254], [0.008, 0.036, 17.974], [-2.242, 2.285, 17.955], [2.259, 2.284, 17.954], [0.008, 4.534, 17.968], [2.243, 4.52, 19.715], [0.009, 6.751, 19.753], [0.01, 2.288, 19.755], [-2.224, 4.521, 19.714], [0.009, 4.523, 21.524], [2.247, 2.287, 21.545], [-2.228, 2.286, 21.54], [0.01, 0.05, 21.523], [-2.224, 4.519, 23.324], [0.008, 2.286, 23.324], [0.012, 6.754, 23.333], [2.244, 4.521, 23.325]]}}], "notes_on_the_results": {"notes": ["in cells 1, 2, 3 and 4 the two interfaces together are rich in the semiconductor's anions, as the search could choose among a face's endings and add atoms; a real contact with fewer to draw on could have another barrier", "at hole barriers under −0.02 eV the Fermi level is inside r²SCAN's own valence band, whose holes may hold the barrier up", "the search could add or remove atoms at the chemical potentials given, as if from a reservoir, and the interface energy includes what that gained; had the two crystals been their only source, with pure elements left over or the alloy's proportions shifted, the same cells would give 1.22 J/m², or less if those elements reacted in turn", "along (001) this ordered alloy is a stack of pure planes, and the search tried only three of each face's four endings, so which parent compound's layer meets the contact, and a surplus of up to a plane, may come from that limit or from only a slight preference"]}, "run_times": ["structure search with the learned potential PET-MAD, 4 runs (65 to 157 atoms): 365 to 847 s each on 16 vCPUs (AMD EPYC).", "r²SCAN relaxation in our DFT code, 4 runs (65 to 157 atoms): 180 to 806 s each on 16 vCPUs (AMD EPYC, Intel Xeon).", "r²SCAN single point in our DFT code (101 atoms): 673 s on 16 vCPUs (AMD EPYC).", "r²SCAN single point in our DFT code, 2 runs (130 to 157 atoms): 165 to 257 s each on 60 vCPUs (AMD EPYC).", "r²SCAN single point in our DFT code (65 atoms): 99 s on 16 vCPUs (Intel Xeon)."]}